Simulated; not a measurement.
{"formula": "C15H15FN2OS", "space_group": "Cc", "property": "band gap under pressure", "method": {"name": "r²SCAN+rVV10, from cells of slightly less and more volume with the shape and atoms relaxed, at 0 K", "program": "dft", "known_error": "In our tests of r²SCAN on nine mostly stiff crystals without moments, the gap's dE/d ln V was on average 1.0 eV from the measured one and its dE/dP 7 meV per GPa, though a soft crystal's error per GPa can be many times that."}, "notes": ["Its molecules, chains or layers are only weakly bound to one another, so the modulus, and any slope per GPa, is rough.", "The remaining notes are on the crystal's structure and ground state.", "In a crystal of molecules, the gap in r²SCAN+rVV10 was typically 35 to 45% narrower than by G₀W₀ in our tests."], "structure": {"cell": {"a": 10.716, "b": 13.888, "c": 9.341, "beta": 114.49}, "sites": [["C", "4a", 0, 0.0537, 0], ["C", "4a", 0.015, 0.171, 0.2147], ["C", "4a", 0.1402, 0.3088, 0.5883], ["C", "4a", 0.1603, 0.2143, 0.6415], ["C", "4a", 0.1644, 0.3836, 0.6958], ["C", "4a", 0.2064, 0.1929, 0.8009], ["C", "4a", 0.2095, 0.3612, 0.8526], ["C", "4a", 0.2344, 0.267, 0.9112], ["C", "4a", 0.3406, 0.1769, 0.1636], ["C", "4a", 0.3936, 0.1882, 0.3328], ["C", "4a", 0.4219, 0.1053, 0.4267], ["C", "4a", 0.4123, 0.3774, 0.3691], ["C", "4a", 0.4225, 0.2754, 0.427], ["C", "4a", 0.4689, 0.2578, 0.5836], ["C", "4a", 0.4799, 0.4315, 0.6506], ["H", "4a", 0.0435, 0.0177, 0.2405], ["H", "4a", 0.108, 0.0643, 0.0237], ["H", "4a", 0.126, 0.1782, 0.2847], ["H", "4a", 0.1057, 0.3252, 0.4643], ["H", "4a", 0.1413, 0.1555, 0.5589], ["H", "4a", 0.1479, 0.4583, 0.6592], ["H", "4a", 0.2196, 0.1192, 0.8405], ["H", "4a", 0.2786, 0.3169, 0.131], ["H", "4a", 0.3048, 0.4018, 0.3206], ["H", "4a", 0.3758, 0.0007, 0.2659], ["H", "4a", 0.3733, 0.4467, 0.6276], ["H", "4a", 0.401, 0.0387, 0.9552], ["H", "4a", 0.4461, 0.3813, 0.2736], ["H", "4a", 0.466, 0.3138, 0.7947], ["H", "4a", 0.4738, 0.4795, 0.9591], ["O", "4a", 0.3439, 0.0981, 0.1011], ["N", "4a", 0.2822, 0.2564, 0.0733], ["N", "4a", 0.4109, 0.0125, 0.3829], ["S", "4a", 0.4803, 0.1349, 0.624], ["F", "4a", 0.2313, 0.4331, 0.9585]], "relaxed_in": "r²SCAN+rVV10", "starting_structure": "a measured one from the Crystallography Open Database"}, "values": {"gap_slope_with_pressure_meV_per_GPa": -138, "gap_slope_with_log_volume_eV": 1.64, "least_direct_gap_slope_with_log_volume_eV": 1.84, "hydrostatic_bulk_modulus_GPa": 11.9}, "ground_state": {"method": "r²SCAN+rVV10", "program": "dft", "energy_above_hull_meV_per_atom": 192, "band_gap_eV": 2.58, "magnetic_order": "none"}, "notes_on_the_results": {"notes": ["With 2% less and more volume (steps of 0.02 in ln V), and the shape and atoms relaxed, the pressure changes by +0.26 and −0.22 GPa, which is a bulk modulus of 11.9 GPa. Each 1% of volume changes a by 0.48%, b by 0.32% and c by 0.15%, and the angles too.", "The r²SCAN+rVV10 gap changes by −34 meV when squeezed and by +32 meV when stretched, so dE/d ln V is 1.64 eV and dE/dP is −138.2 meV per GPa.", "The least direct gap changes by −38 meV when squeezed and by +36 meV when stretched, so its dE/d ln V is 1.84 eV and its dE/dP is −155.3 meV per GPa.", "The remaining notes are on the crystal's structure and ground state.", "Its volume ends 7% smaller than in the measured structure from which it began. The calculation leaves out thermal and zero-point expansion."]}, "run_times": {"this_property": ["r²SCAN+rVV10 relaxation in a fixed cell, 9 runs (70 atoms, 84 k-points): from 37 s (2 steps) to 3.8 min (10 steps) on 16 vCPUs, summing to 18 min.", "r²SCAN+rVV10 single point with band energies, 3 runs (70 atoms, bands at 38 k-points): from 18 s to 59 s (both of those: 3×3×3 k-mesh) on 16 vCPUs, summing to 2.2 min.", "Together these used 5.4 vCPU-hours."]}}